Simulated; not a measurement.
{"formula": "Zr4TiCu", "space_group": "P4/mmm", "property": "plasma frequency and Fermi velocity", "method": {"name": "r²SCAN", "program": "The DFT code and BoltzTraP2 26.3.1", "known_error": "In our tests on 28 metals, its plasma frequencies missed the measured ones by 13% in the median and were mostly too high, most of all in the magnets Fe and FeSn, at 1.7 and 2.6 times the measured."}, "notes": ["BoltzTraP2 interpolated the bands from 216 irreducible k-points. The sums over the Fermi surface are at 300 K, without spin–orbit coupling. The plasma frequency is Drude's, unscreened. All electrons are taken to have one mean free path λ, which isn't calculated. Correlations that make electrons heavier are left out.", "These are the figures of the magnetic order that is given, and can change much with that order.", "The remaining notes are on the crystal's structure and ground state.", "r²SCAN can give a metal moments that are too large, or that the real one lacks, and can choose the wrong order."], "values": {"plasma_frequency_eV": 2.95, "rms_fermi_velocity_1e5_m_per_s": 2.68, "resistivity_times_mean_free_path_1e-16_ohm_m2": 16.6, "lowest_plasma_frequency_eV": 2.87, "highest_plasma_frequency_eV": 3.09, "resistivity_times_mean_free_path_along_best_axis_1e-16_ohm_m2": 16.2, "resistivity_times_mean_free_path_along_worst_axis_1e-16_ohm_m2": 17.5}, "structure": {"cell": {"a": 3.229, "c": 11.795}, "sites": [["Zr", "2g", 0, 0, 0.355], ["Zr", "2h", 0.5, 0.5, 0.1701], ["Ti", "1a", 0, 0, 0], ["Cu", "1d", 0.5, 0.5, 0.5]], "relaxed_in": "r²SCAN", "starting_structure": "a calculated one from the Alexandria database"}, "ground_state": {"method": "r²SCAN", "program": "dft", "energy_above_hull_meV_per_atom": 54, "magnetic_order": "antiferromagnetic"}, "notes_on_the_results": {"notes": ["The plasma frequency is 2.87 eV in the ab plane and 3.09 along c, with a root mean square of 2.95. On their own k-mesh, these sums have 0.95 states per eV and atom at the Fermi level.", "The resistivity times λ is 16.2 × 10⁻¹⁶ Ω m² in the ab plane and 17.5 along c, with a harmonic mean of 16.6."]}, "run_times": {"this_property": ["r²SCAN single point with band energies, 5 runs (12 atoms, 384 k-points, spin-polarised): from 21 s (bands at 40 k-points) to 48 s (bands at 320 k-points) on 16 vCPUs (AMD EPYC), summing to 2.7 min.", "BoltzTraP2, band interpolation and Boltzmann transport, 3 runs (12 atoms, 32 bands): from 5 s (93 irreducible k-points) to 6 s (40 irreducible k-points) on 4 vCPUs (Intel Xeon), summing to 16 s.", "Together these used 44 vCPU-minutes."]}}